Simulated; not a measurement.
{"formula": "CuAlP2Se6", "space_group": "R3", "property": "refractive index and optical absorption", "method": {"name": "r²SCAN+rVV10 by independent particles, moved to HSE06's gap, without excitons, local fields, phonons or spin–orbit coupling", "program": "dft", "known_error": "In our tests on 54 crystals with direct gaps over 1.2 eV, it missed the refractive index measured below the gap by 3% on average, while Abbe numbers were about a quarter too high, and absorption near the edge was often only half the measured."}, "notes": ["Local fields would lower the index and the absorption most for light polarised perpendicular to its layers. In our tests on four layered semiconductors, that index less the one within the layers was 0.2 to 0.6 too high, so a large birefringence may be half the real one, and a small one many times too small or of the wrong sign.", "The onsets share the error of HSE06's gap. In our tests on 80 compounds of Cu or Ag, HSE06 missed the measured gap by 0.35 eV on average, and was usually too narrow.", "The remaining notes are on the crystal's structure and ground state.", "r²SCAN+rVV10 puts Cu's and Ag's filled d levels too high, so such a compound's gap is typically 0.6 to 1.1 eV too narrow, and can close."], "caution": "The crystal's structure or ground state is in some doubt; see the notes after the results.", "structure": {"cell": {"a": 6.299, "c": 20.07}, "sites": [["Cu", "3a", 0, 0, 0], ["Al", "3a", 0, 0, 0.4033], ["P", "3a", 0, 0, 0.6747], ["P", "3a", 0, 0, 0.7848], ["Se", "9b", 0.0105, 0.3477, 0.1454], ["Se", "9b", 0.0252, 0.6497, 0.9774]], "relaxed_in": "r²SCAN+rVV10", "starting_structure": "a calculated one from the Materials Project"}, "values": {"refractive_index_at_long_wavelengths": 2.79, "electronic_permittivity": 7.78, "refractive_index_at_589_nm": 3.09, "refractive_index_at_589_nm_by_polarisation": {"across c": 3.35, "along c": 2.5}, "birefringence_at_long_wavelengths": 0.603, "birefringence_at_589_nm": 0.845, "abbe_number": null, "onset_of_direct_absorption_at_1_per_μm_eV": 2.37, "onset_above_band_gap_eV": 0.1, "onset_of_direct_absorption_at_10_per_μm_eV": 2.94, "direct_absorption_at_589_nm_per_μm": 0, "efficiency_of_an_ideal_solar_cell_0.5_μm_thick_by_direct_absorption_percent": 14.1}, "ground_state": {"method": "r²SCAN+rVV10", "program": "dft", "energy_above_hull_meV_per_atom": 0, "magnetic_order": "none"}, "notes_on_the_results": {"notes": ["Every transition is moved up by 0.68 eV, which makes the least direct gap 2.35 eV, as in HSE06. The band gap in HSE06 is 2.27 eV, and without phonons nothing is absorbed between the two.", "The transition across r²SCAN+rVV10's least direct gap, at Γ, is allowed: its Kane energy 2|p|²/m is 3.38 eV, as a mean over polarisations (5.1 across c and 0.00 along c). That is summed over the 2 transitions within about 0.03 eV of the lowest.", "Some polarisation reaches 1 per μm at 2.36 eV, and at 2.74 eV all of them do, a spread of 0.39 eV. By axis, it is first reached at 2.36 eV across c and 2.74 eV along c.", "Up to 9 eV, the mean ε₂, smoothed, has peaks of 10 at 4.8 eV and 9.7 at 6.1 eV.", "The mean index rises by 0.3336 from 656 to 486 nm, for an Abbe number of 6.3, which doesn't count, since the crystal absorbs at or near those wavelengths.", "Sunlight (AM1.5G) offers 9.5 mA/cm² above the band gap of 2.27 eV, of which a film 500 nm thick on a mirror, with no reflection at its front, absorbs 7.8 by direct transitions. With only the radiative loss of a perfect absorber with that gap, a film's efficiency would be 14.1%.", "The remaining notes are on the crystal's structure and ground state.", "The crystal's relaxation moved far from the starting structure."]}, "run_times": {"this_property": ["HSE06 single point with band energies (10 atoms, 50 k-points, bands at 5 k-points): 34 s on 16 vCPUs (AMD EPYC).", "r²SCAN+rVV10 single point with independent-particle optics, 2 runs (10 atoms, 81 k-points): 45 s (1 k-point for the optics, 18 empty bands) and 5.7 min (44 empty bands) on 4 vCPUs (AMD EPYC).", "Together these used 35 vCPU-minutes."]}}